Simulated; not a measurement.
{"formula": "Ni2HfGa", "space_group": "Fm-3m", "property": "phonon-limited electrical resistivity", "method": {"name": "Harmonic phonons and their coupling to the electrons by linear response in r²SCAN, without spin–orbit coupling, and then the Boltzmann equation, whose result our own script scales to the converged plasma energy", "program": "dft", "known_error": "In our tests it gave 0.35 to 1.6 times the measured resistivities of 37 compounds, and typically 0.85 times."}, "notes": ["The mesh of phonons stands for a supercell 13 Å wide. The electrons' smearing of 0.4 eV, with which the phonons were calculated, can hide a weak charge-density wave. For the sums over the Fermi surface, the phonons and their coupling were interpolated onto a much denser mesh.", "In our tests on 20 superconductors, λ in r²SCAN was typically 1.5 times the value inferred from experiment.", "The remaining notes are on the crystal's structure and ground state.", "A real form can lie above another if it is made at high pressure or temperature. DFT can also misrank two forms, as r²SCAN puts rutile above anatase, and hcp Co above bcc."], "caution": "Some of these results are doubtful; see the notes after them.", "structure": {"cell": {"a": 6.024}, "sites": [["Ni", "8c", 0.25, 0.25, 0.25], ["Hf", "4a", 0, 0, 0], ["Ga", "4b", 0.5, 0.5, 0.5]], "relaxed_in": "r²SCAN", "starting_structure": "a measured one from the Crystallography Open Database"}, "values": {"resistivity_300K_microohm_cm": 59, "resistivity_rise_300K_percent_per_K": 0.34, "resistivity_77K_microohm_cm": 12, "resistivity_of_8nm_wire_along_best_of_three_axes_300K_microohm_cm": 67, "current_weighted_mean_free_path_300K_nm": 2.0, "drude_lifetime_300K_fs": 4.3, "electronic_thermal_conductivity_by_wiedemann_franz_300K_W_per_m_K": 12, "plasma_energy_eV": 4.4, "root_mean_square_fermi_speed_1e6_m_per_s": 0.39, "states_of_both_spins_at_fermi_level_per_eV_per_atom": 0.68, "electron_phonon_coupling_lambda": 0.91, "transport_electron_phonon_coupling": 1.01, "phonon_energy_below_which_half_of_the_transport_coupling_lies_meV": 7.3, "phonon_energy_below_which_half_of_the_resistivity_at_77K_lies_meV": 6.7}, "ground_state": {"method": "r²SCAN", "program": "dft", "energy_above_hull_meV_per_atom": 56, "magnetic_order": "none"}, "notes_on_the_results": {"notes": ["In μΩ cm, the resistivity is 1207 times the transport coupling, λ_tr, over the square of the plasma energy in eV, times 0.98 for how fully 300 K excites the phonons, and times 0.94 for the rest: the current favours the states that scatter least, and the bands change within kT of the Fermi level. The rise with temperature and the value at 77 K are by Ziman's formula, which at 77 K lay 10 to 80% above the full Boltzmann equation in our tests.", "The mean free path is so short that a real crystal's resistivity would begin to saturate, below the value given. The wire is a square one along an edge of the cubic cell, whose walls scatter every electron diffusely. Wires in other directions may differ: in our two tests on cubic metals, they gave up to 7% more in NiAl, and about twice as much in ReO₃.", "The mean free path isn't scaled to the converged plasma energy, and its convergence with the mesh for the Fermi surface wasn't checked. With an eighth of the points on the mesh for the Fermi surface, the resistivity comes out within 1%, and the wire's differs by under 1%. The full mesh's density of states is within 3% of the converged one. The phonons' own mesh wasn't refined. The phonons were calculated directly at none of the wavevectors that would double the primitive cell, so an instability there could be missed.", "The remaining notes are on the crystal's structure and ground state.", "The crystal lies 56 meV per atom above another structure of this formula, one from Alexandria in space group P6_3/mmc."]}, "run_times": {"this_property": ["r²SCAN single point (4 atoms, 6×6×6 k-mesh): 4 s on 4 vCPUs (AMD EPYC).", "r²SCAN relaxation, 2 runs (4 atoms, 2 steps): 7 s (9×9×9 k-mesh) and 11 s (16×16×16 k-mesh) on 4 vCPUs (AMD EPYC).", "r²SCAN DFPT electron–phonon coupling with its ground state, Boltzmann resistivity and Eliashberg equations (4 atoms, 9×9×9 k-mesh, 3×3×3 q-mesh, 24×24×24 fine k- and q-mesh): 7.0 min on 16 vCPUs (AMD EPYC).", "Together these used 1.9 vCPU-hours."]}}